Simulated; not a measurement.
{"material": "amorphous In₄₁Sn₄₀Ga₁₉ oxide", "nominal_atomic_percent": {"Ga": 7.04, "In": 15.19, "O": 62.96, "Sn": 14.81}, "how_its_cells_were_made": "The learned potential PET-MAD-S 1.6 cooled 6 melts of about 99 atoms (starting temperature 3400 to 4100 K) at 74 to 91 K/ps, with its pressure corrected to DFT's, to 45% of their starting temperature, and then to 300 K in a few ps. VASP, in r²SCAN+rVV10 without spin, then relaxed each glass's atoms and volume at 0 K. Springs kept the hot anions from pairing. So fast a quench leaves more disorder than a real glass has, and the composition may really crystallise or unmix.", "cell": "Number 3 of 6. One cell's values scatter about the glass's.", "atoms_in_the_cell": {"Ga": 7, "In": 15, "O": 61, "Sn": 14}, "structure": {"method": "A learned potential's quench, last relaxed in r²SCAN+rVV10 by our DFT code.", "cubic_cell_side_angstrom": 10.738, "positions_angstrom": {"Ga": [[5.39, 5.94, 6.88], [4.26, 0.05, 2.43], [8.21, 6.69, 1.92], [1.21, 0.94, 2.49], [10.29, 6.35, 4.54], [3.25, 3.27, 2.19], [1.3, 8.8, 2.28]], "In": [[3.92, 7.87, 1.63], [5.33, 3.27, 8.18], [9.35, 1.72, 4.63], [4.92, 0.56, 9.9], [7.16, 9.98, 1.49], [5.85, 8.38, 4.29], [9.68, 0.6, 7.59], [5.61, 5.13, 3.71], [8.44, 3.94, 6.52], [6.74, 0.2, 7.02], [5.24, 4.95, 0.41], [8.11, 7.53, 6.5], [8.96, 9.51, 4.04], [2.49, 5.79, 7.96], [6.67, 2.21, 2.78]], "O": [[5.66, 0.76, 1.16], [0.86, 0.93, 7.08], [4.18, 8.45, 5.48], [1.7, 8.74, 6.1], [4.73, 6.87, 0.02], [4.05, 9.47, 10.62], [9.2, 7.32, 8.36], [6.27, 7.29, 7.82], [9.5, 5.74, 2.85], [6.83, 8.91, 10.31], [1.28, 10.37, 0.91], [1.16, 7.37, 3.47], [10.35, 3.2, 5.8], [1.91, 7.85, 0.74], [4.05, 6.61, 3.34], [1.64, 3.85, 8.36], [9.0, 10.11, 0.5], [2.98, 9.46, 2.83], [8.19, 1.76, 6.54], [8.31, 9.84, 8.0], [1.26, 1.94, 10.05], [5.44, 9.17, 2.44], [1.17, 5.64, 5.35], [0.08, 9.67, 9.39], [7.91, 8.33, 2.69], [3.6, 5.98, 6.18], [3.87, 2.25, 9.28], [0.84, 3.88, 2.96], [5.2, 1.59, 6.81], [2.92, 4.36, 0.73], [5.14, 0.89, 3.81], [5.19, 9.85, 8.09], [6.32, 6.53, 5.16], [6.45, 4.11, 9.81], [3.14, 7.98, 8.5], [6.62, 5.81, 1.95], [9.41, 1.58, 9.42], [5.89, 3.28, 4.54], [5.09, 3.61, 2.0], [7.21, 9.36, 5.54], [0.98, 5.99, 9.47], [8.44, 3.26, 3.66], [4.4, 5.2, 8.5], [8.07, 2.95, 1.15], [8.92, 4.19, 8.67], [1.03, 1.57, 4.26], [2.69, 10.62, 8.6], [0.36, 10.06, 3.33], [3.11, 0.28, 5.66], [10.49, 1.78, 1.69], [2.8, 2.88, 6.36], [6.65, 1.5, 9.06], [9.03, 5.74, 5.86], [10.28, 4.38, 0.29], [3.22, 3.55, 4.01], [8.03, 0.49, 3.18], [9.71, 7.99, 5.13], [2.94, 1.45, 2.04], [8.95, 7.04, 0.2], [9.88, 10.66, 5.55], [6.45, 4.42, 6.9]], "Sn": [[3.44, 9.51, 7.0], [9.74, 3.76, 2.19], [1.38, 3.99, 10.32], [9.72, 5.79, 9.54], [2.23, 1.91, 8.14], [4.29, 2.11, 5.14], [7.94, 2.83, 9.92], [1.16, 10.54, 5.31], [2.64, 7.15, 4.81], [2.05, 9.2, 9.97], [1.37, 3.61, 4.93], [5.24, 8.14, 9.31], [10.53, 0.64, 0.01], [8.79, 8.81, 9.68]]}}, "density": {"method": "The volume that VASP's r²SCAN+rVV10 gave after the learned potential's quench.", "known_error": "It was 4% from the measured density (root mean square) in 45 oxide glasses and dense films.", "g_per_cm3": 6.5}, "thermal_conductivity": {"method": "Calculated by the harmonic theory of Allen and Feldman, in r²SCAN+rVV10 without spin, by our plane-wave PAW DFT code. That relaxed the cell's atoms again at its volume, to 0.003 eV/Å, and found its force constants by perturbation theory, at 500 eV and Γ. They were interpolated to 4×4×4 wavevectors, with the long-ranged forces of the Born charges. A mode's diffusivity sums its couplings to the others by the heat flux, and we gave that sum's delta function a Gaussian's standard deviation of 1.1 meV, which is four spacings of the lower half of the modes. The modes have Bose–Einstein statistics, and the structure is frozen at every temperature. Anharmonicity, the long free paths of sound waves, any electrons' heat and a film's interfaces are left out.", "known_error": "It usually reads low, and it failed its check on films. For about 55 bulk oxide glasses at room temperature, it gave a median 0.8 of the measured value, and 0.65 to 1.1 for eight in ten. About a quarter of those were measured as diffusivities, which we multiplied by our own heat capacities. For 19 oxide and nitride films the median was 0.8 too, but that range was 0.5 to 1.6, and it predicted the changes between one laboratory's films no better than assuming none. In–Zn and In–Ga–Zn oxides read 0.45 to 0.75, and no oxide of Hf or Zr could be checked. Other temperatures are nearly unchecked, and the cold values can be much lower still, as Si₃N₄'s was at 100 K.", "at_300_k_w_per_m_k": 0.777, "along_x_y_and_z_at_300_k_w_per_m_k": [0.793, 0.771, 0.767], "by_temperature_w_per_m_k": {"100 K": 0.423, "150 K": 0.564, "200 K": 0.662, "250 K": 0.729, "300 K": 0.777, "400 K": 0.834, "500 K": 0.866, "600 K": 0.884}}, "dielectric_response": {"method": "Perturbation theory in r²SCAN+rVV10 by our DFT code, on a shifted 2×2×2 mesh, with the ions' part from the harmonic modes at Γ. One soft mode can dominate that part in a cell.", "known_error": "These weren't themselves checked against measurements. In 356 oxide cells both constants were a median 2% above those of a method in VASP, whose static constant erred by about 25% against measured oxides. That one was 1.6 to 1.8 times too high for five of nine films with much La or Zr, and only 0.4 to 0.6 of the four highest measured constants, those of Nb₂O₅, SrTa₂O₆, LaLuO₃ and a bismuth borate.", "electronic_dielectric_constant": 4.27, "static_dielectric_constant": 14.0, "mean_born_charges_e": {"Ga": 3.01, "In": 3.33, "O": -2.09, "Sn": 4.02}}, "run_times": ["r²SCAN+rVV10 relaxation, perturbation theory with a field and Allen–Feldman sums in our DFT code (97 atoms): 576 s on 16 vCPUs (AMD EPYC)."]}